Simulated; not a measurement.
{"formula": "CsSnI4", "space_group": "Cmcm", "property": "Bader charges", "method": {"name": "r²SCAN+rVV10, with Bader's analysis of the density", "program": "our DFT code", "known_error": "In our tests on over 100 crystals, our DFT code's and VASP's mean charges of an element differed by 0.01 e in the median, and by about 0.3 e at most, in perchlorates, where our DFT code's match a calculation with all the electrons."}, "notes": ["Sites are numbered by element in the order of the structure's list, and are given only where an element's atoms differ by 0.05 e or more.", "A Bader charge is not an oxidation state: in a salt it's usually smaller, and in an alloy it also counts how the atoms share the space.", "Our own script averages the atoms' charges, and gives any maximum of the density on a bond between two like atoms of a non-metal or metalloid to those atoms.", "Electrons between the atoms, as in an electride, count as an atom's unless the density has a maximum there.", "The values leave out spin–orbit coupling."], "caution": "The crystal's structure or ground state is in some doubt; see the notes after the results.", "values": {"mean_charges_e": {"Cs": 0.86, "Sn": 1.1, "I": -0.49}, "charges_of_unlike_sites_e": {"I1": -0.5, "I2": -0.54, "I3": -0.46}, "mean_basin_volumes_Å3": {"Cs": 42.9, "Sn": 20.9, "I": 51.3}}, "structure": {"cell": {"a": 6.058, "b": 21.911, "c": 8.22}, "sites": [["Cs", "4c", 0, 0.3971, 0.25], ["Sn", "4c", 0, 0.1038, 0.25], ["I", "4a", 0, 0, 0], ["I", "4c", 0, 0.5885, 0.25], ["I", "8f", 0, 0.1885, -0.0078]], "relaxed_in": "r²SCAN+rVV10", "starting_structure": "a calculated one from the Alexandria database"}, "ground_state": {"method": "r²SCAN+rVV10", "program": "our DFT code", "energy_above_hull_meV_per_atom": 67, "magnetic_order": "none"}, "notes_on_the_results": {"notes": ["The remaining notes are on the crystal's structure and ground state.", "In our runs, under 1% of the halogen-rich crystals that began from a measured structure were metals without moments. So the real crystal may distort, split its valences or take moments, and have a gap, though HSE06 seldom opened one in such a metal's own structure."]}, "run_times": {"this_property": ["Our DFT code, r²SCAN+rVV10 single point with Bader charges (12 atoms, 162 k-points): 22 s on 16 vCPUs (AMD EPYC)."]}}